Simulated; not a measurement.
{"formula": "MgTi3S6", "space_group": "P-3m1", "property": "orbital make-up of the electronic states", "method": {"name": "r²SCAN+rVV10, with Löwdin's projections of the states", "program": "our DFT code", "known_error": "In our tests on 61 crystals, our DFT code and VASP agreed within 0.05 eV on a centre and 1 point on a share nine times in ten, but another choice of orbitals often changes a share by 10 to 60% of itself, and typically moves a centre by 0.1 eV, or by 0.3 for an early metal's d and 0.7 for a metal's p."}, "notes": ["Our DFT code projects the states on free atoms' orbitals, made orthogonal by Löwdin's method, and our own script averages over energy, so counts and shares are approximate.", "A shell's centre is the mean energy of the middle 80% of its filled states, over all its element's atoms, and its marks are the means around their 10% and 90% points. Its count includes its share of the bonds, so a formally empty shell has one too.", "Energies are from the Fermi level, and states are counted down to −17 eV. A shell may have gaps between its marks, so its centre is a mean and needn't be a level. Weight in a distant band can pull a mark far out, and the centre too.", "Densities of states are of both spins, and are converged to about 5%, except beside narrow peaks and in dips. Those at the Fermi level are averaged over about 0.1 eV, so beside a steep edge they take in its tail.", "The rest of the states lies in shells that aren't named, such as most elements' outer s, or in no orbital, as between the atoms. Most metals' empty p shells aren't projected on, so their neighbours' counts and shares take in part of that weight.", "The remaining notes are on the crystal's structure and ground state.", "Without a U, r²SCAN+rVV10 can turn an insulating sulfide or selenide with moments into a metal, as r²SCAN did GaV₄S₈ in our tests, though most such metals had no gap in HSE06 either.", "r²SCAN+rVV10 can give a metal moments that are too large, or that the real one lacks, and can choose the wrong order."], "caution": "The crystal's structure or ground state is in some doubt; see the notes after the results.", "structure": {"cell": {"a": 3.481, "c": 17.582}, "sites": [["Mg", "1a", 0, 0, 0], ["Ti", "1b", 0, 0, 0.5], ["Ti", "2c", 0, 0, 0.182], ["S", "2d", "1/3", "2/3", 0.0886], ["S", "2d", "1/3", "2/3", 0.4215], ["S", "2d", "1/3", "2/3", 0.7454]], "relaxed_in": "r²SCAN+rVV10", "starting_structure": "a calculated one from the Materials Project"}, "values": {"filled_shells": {"Ti 3d": {"electrons_per_atom": 2.7, "centre_eV": -3.29, "lower_mark_eV": null, "upper_mark_eV": -0.3}, "S 3p": {"electrons_per_atom": 4.7, "centre_eV": -3.99, "lower_mark_eV": -6.2, "upper_mark_eV": -2.2}}, "states_at_the_fermi_level_per_eV_per_atom": 0.29, "mean_states_per_eV_per_atom_in_ranges_from_the_fermi_level": {"−1.5 to 0 eV": 0.2, "−0.3 to 0 eV": 0.38, "0 to 0.3 eV": 0.46, "0 to 1.5 eV": 0.85}, "shares_at_the_fermi_level_percent": {"Ti 3d": 83, "S 3p": 12, "the rest": 4}, "states_at_the_fermi_level_per_eV_per_atom_of_its_element": {"Ti 3d": 0.8, "S 3p": 0.06}}, "ground_state": {"method": "r²SCAN+rVV10", "program": "our DFT code", "energy_above_hull_meV_per_atom": 99, "magnetic_order": "ferromagnetic", "kind_of_order_is_decided_in_this_method": false}, "notes_on_the_results": {"notes": ["Part of Ti 3d lies far down, among the s bands, which pull its lower mark down to −8.1 eV, so that isn't given as a value.", "Within 1.5 eV of the Fermi level the density of states, per eV and atom and averaged over about 0.1 eV, is highest (1.15) at +1.20 eV. Within 1.5 eV of the Fermi level it is lowest (0.025) at −0.80 eV.", "The remaining notes are on the crystal's structure and ground state.", "The crystal's relaxation moved far from the starting structure.", "Learned potentials relaxed some other structures of this formula and put them higher, and DFT didn't calculate them, so one may still be lower.", "The magnetic order is undecided, since the lowest states are too close to rank with confidence."]}, "run_times": {"this_property": ["Our DFT code, r²SCAN+rVV10 single point with density of states (10 atoms, 432 k-points, 1,936-point k-mesh for the density of states, spin-polarised): 67 s on 16 vCPUs (Intel Xeon)."]}}